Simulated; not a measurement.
{"formula": "Cs2KNp2O7", "space_group": "P-1", "property": "altermagnetism and spin splitting", "method": {"name": "r²SCAN+U (U = 1 eV on Np)", "program": "dft", "known_error": "Its classing of a given order agreed with a second analysis for all 137 antiferromagnets in our tests, so it is as sure as the calculated order and structure."}, "notes": ["The values leave out spin–orbit coupling.", "The remaining notes are on the crystal's structure and ground state.", "The moments on neptunium are the spins alone, without the orbital moment, which opposes the spin and is usually as large or larger. The real moments on neptunium, and their order, may be quite different, or they may vanish.", "With spin–orbit coupling a gap in r²SCAN+U is usually too narrow, so it needn't be nearer the real one than the gap without.", "r²SCAN+U can choose the wrong magnetic order, or give one to a crystal that really has none.", "With a U, an order of the f orbitals can distort a crystal far more than it really does."], "structure": {"cell": {"a": 6.139, "b": 6.142, "c": 12.184, "alpha": 89.86, "beta": 75.55, "gamma": 89.97}, "sites": [["Cs", "2i", 0.0584, 0.2504, 0.3819], ["Cs", "2i", 0.4404, 0.2494, 0.6197], ["K", "2i", 0.2494, 0.2494, 0.0001], ["Np", "2i", 0.159, 0.7505, 0.1809], ["Np", "2i", 0.3397, 0.7496, 0.8214], ["O", "2i", 0.0754, 0.7505, 0.3482], ["O", "2i", 0.0768, 0.4868, 0.8241], ["O", "2i", 0.0779, 0.0105, 0.8242], ["O", "2i", 0.2531, 0.7515, 0.9908], ["O", "2i", 0.3993, 0.9884, 0.1759], ["O", "2i", 0.4008, 0.5116, 0.176], ["O", "2i", 0.4232, 0.7473, 0.6591]], "relaxed_in": "r²SCAN+U (U = 1 eV on Np)", "starting_structure": "a calculated one from the Alexandria database"}, "values": {"is_altermagnet": false, "largest_spin_moment_within_a_sphere_μB": 1.66}, "ground_state": {"method": "r²SCAN+U", "program": "dft", "energy_above_hull_meV_per_atom": 31, "magnetic_order": "antiferromagnetic"}, "notes_on_the_results": {"notes": ["In the calculated order, spins are opposed in all of the Np1–Np2 pairs at 4.24 Å and in none at 4.34 Å. An element's sites are numbered as they come in the structure. The real crystal's pattern can be another.", "It isn't an altermagnet, since an inversion takes one spin's atoms to the other's, which makes the two spins' bands the same at every k-point. None of the orders that were searched is one.", "The remaining notes are on the crystal's structure and ground state.", "The crystal's structure is within 0.1 Å of space group Cmcm.", "The crystal's relaxation began in space group I4/mmm with 12 atoms in the primitive cell, and didn't keep that symmetry."]}}